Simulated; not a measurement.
{"formula": "Zr2Cu2Ga3", "space_group": "Cmcm", "property": "relaxed structure and formation energy", "method": {"name": "r²SCAN", "program": "dft", "known_error": "On alloys and other crystals with few anions or none in our tests, it missed measured formation enthalpies by 0.05 eV per atom and volumes by 1.5% on average. Its competing phases and elements may have used any of our builds. Put on one zero, their energies agreed within 0.13 meV per atom in nine of ten, but about one magnetic run in fifty ended in another state."}, "notes": ["A learned potential took the relaxation's first steps, and DFT finished it. No distortion of lower symmetry was looked for, except any that an order of spins or orbitals brings, so the crystal may be unstable against one.", "The hull is built from a list of measured and predicted phases of these elements, in the same method. Most of those were relaxed by a learned potential and then loosely by DFT, which in a few left the potential's cell as it was.", "In our tests the cohesive energies of 22 transition metals missed by 0.4 eV per atom on average, and a compound carries its elements' errors in proportion.", "The states at the Fermi level are averaged over about 0.1 eV.", "A label such as Zr1 counts that element's sites, in the structure's order.", "The formation energy is relative to ω-Zr (lower in r²SCAN than its usual form), fcc Cu and α-Ga.", "Our list of phases has no other structure of this formula, so none was compared."], "structure": {"cell": {"a": 4.035, "b": 17.434, "c": 6.495}, "sites": [["Zr", "4c", 0, 0.0454, 0.25], ["Zr", "4c", 0, 0.8433, 0.25], ["Cu", "8f", 0, 0.3051, 0.5536], ["Ga", "4c", 0, 0.2175, 0.25], ["Ga", "8f", 0, 0.4351, 0.0606]], "relaxed_in": "r²SCAN", "before_relaxation": {"source": "a calculated one from the Alexandria database", "space_group": "Cmcm", "cell": {"a": 4.083, "b": 17.596, "c": 6.52}, "sites": [["Zr", "4c", 0, 0.0435, 0.25], ["Zr", "4c", 0, 0.8439, 0.25], ["Cu", "8f", 0, 0.3044, 0.5515], ["Ga", "4c", 0, 0.2156, 0.25], ["Ga", "8f", 0, 0.4347, 0.0589]]}}, "values": {"formation_energy_eV_per_atom": -0.508, "energy_above_hull_meV_per_atom": 9, "cohesive_energy_eV_per_atom": 4.46, "band_gap_eV": 0.0, "states_at_fermi_level_per_eV_per_atom": 0.25, "unenhanced_sommerfeld_coefficient_mJ_per_K2_per_mol_of_atoms": 0.59, "density_g_per_cm3": 7.54, "volume_Å3_per_atom": 16.32, "magnetic_order": "none", "dimensions_of_bonding": 3, "is_polar": false, "nearest_neighbours_Å": {"Cu–Ga": 2.38, "Zr–Ga": 2.85}, "neighbours": {"Zr1": "9 Ga (4 at 2.87, 1 at 3.00 and 4 at 3.05 Å), 5 Zr (1 at 3.52, 2 at 3.61 and 2 at 3.78 Å) and 4 Cu at 3.53 Å", "Zr2": "6 Ga (4 at 2.85 and 2 at 2.98 Å), 6 Cu (2 at 2.88 and 4 at 2.90 Å) and 3 Zr (1 at 3.52 and 2 at 3.78 Å) [2 more Ga at 3.42 Å]", "Cu": "4 Ga (1 at 2.38, 2 at 2.42 and 1 at 2.49 Å), 3 Cu (1 at 2.55 and 2 at 2.87 Å) and 3 Zr (1 at 2.88 and 2 at 2.90 Å)", "Ga1": "6 Cu (4 at 2.42 and 2 at 2.49 Å) and 3 Zr (2 at 2.98 and 1 at 3.00 Å)", "Ga2": "1 Cu at 2.38 Å, 2 Ga at 2.40 and 2.46 Å and 6 Zr (2 at 2.85, 2 at 2.87 and 2 at 3.05 Å)"}, "lowest_mixture_of_other_formulas": [{"formula": "Zr3Cu4Ga4", "space_group": "Immm", "share_of_atoms": 0.505, "formation_energy_eV_per_atom": -0.483, "structure_is_from": "Alexandria"}, {"formula": "Zr2CuGa3", "space_group": "Cm", "share_of_atoms": 0.429, "formation_energy_eV_per_atom": -0.595, "structure_is_from": "the Materials Project"}, {"formula": "ZrCu6Ga6", "space_group": "Immm", "share_of_atoms": 0.066, "formation_energy_eV_per_atom": -0.271, "structure_is_from": "Alexandria"}], "energy_above_that_mixture_meV_per_atom": 9}, "notes_on_the_results": {"notes": ["The relaxed crystal is itself among the listed phases, one from Alexandria.", "No lower state came from starting with parallel spins.", "Its electrons could fill whole bands, but these overlap the next by at least 1.21 eV."]}, "run_times": {"relaxation_and_ground_state": ["The learned potential PET-MAD, first guess at the structure, which DFT may not use (14 atoms): 12 s on 4 vCPUs (AMD EPYC).", "r²SCAN single point, 2 runs (14 atoms): 15 s (162 k-points, light settings) and 20 s (48 k-points, spin-polarised) on 4 vCPUs (AMD EPYC).", "r²SCAN single point, 3 runs (14 atoms): from 12 s (162 k-points, spin-polarised, light settings) to 14 s (384 k-points) on 16 vCPUs (AMD EPYC), summing to 39 s.", "r²SCAN relaxation (14 atoms, 200 k-points, 6 steps): 13 s on 16 vCPUs (AMD EPYC).", "r²SCAN single point with band energies (14 atoms, 200 k-points, bands at 186 k-points): 21 s on 16 vCPUs (AMD EPYC).", "Together these used 23 vCPU-minutes."]}}